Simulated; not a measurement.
{"formula": "NbCoRhZn", "space_group": "F-43m", "property": "orbital make-up of the electronic states", "method": {"name": "r²SCAN, with Löwdin's projections of the states", "program": "our DFT code", "known_error": "In our tests on 61 crystals, our DFT code and VASP agreed within 0.05 eV on a centre and 1 point on a share nine times in ten, but another choice of orbitals often changes a share by 10 to 60% of itself, and typically moves a centre by 0.1 eV, or by 0.3 for an early metal's d and 0.7 for a metal's p."}, "notes": ["Our DFT code projects the states on free atoms' orbitals, made orthogonal by Löwdin's method, and our own script averages over energy, so counts and shares are approximate.", "A shell's centre is the mean energy of the middle 80% of its filled states, over all its element's atoms, and its marks are the means around their 10% and 90% points. Its count includes its share of the bonds, so a formally empty shell has one too.", "In our tests against measurement (in arXiv:1505.05245 and arXiv:2007.11150), r²SCAN put the d states of Zn and Cd 1.6 to 3.2 eV too high.", "Energies are from the Fermi level, and states are counted down to −12 eV, or −17 for Nb 4d and Zn 3d. A shell may have gaps between its marks, so its centre is a mean and needn't be a level. Weight in a distant band can pull a mark far out, and the centre too.", "Densities of states are of both spins, and are converged to about 5%, except beside narrow peaks and in dips. Those at the Fermi level are averaged over about 0.1 eV, so beside a steep edge they take in its tail.", "The rest of the states lies in shells that aren't named, such as most elements' outer s, or in no orbital, as between the atoms. Most metals' empty p shells aren't projected on, so their neighbours' counts and shares take in part of that weight.", "The remaining notes are on the crystal's structure and ground state.", "r²SCAN puts the magnetic metals Cr, Fe and Co too low in energy beside many of their compounds, so one that has been made can seem unstable, most of all where that element is among its competing phases.", "r²SCAN can give a metal moments that are too large, or that the real one lacks, and can choose the wrong order."], "caution": "The crystal's structure or ground state is in some doubt; see the notes after the results.", "structure": {"cell": {"a": 6.066}, "sites": [["Nb", "4a", 0, 0, 0], ["Co", "4c", 0.25, 0.25, 0.25], ["Rh", "4d", 0.75, 0.75, 0.75], ["Zn", "4b", 0.5, 0.5, 0.5]], "relaxed_in": "r²SCAN", "starting_structure": "a calculated one from the Alexandria database"}, "values": {"filled_shells": {"Nb 4d": {"electrons_per_atom": 4.4, "centre_eV": -3.04, "lower_mark_eV": -5.7, "upper_mark_eV": -0.8}, "Co 3d": {"electrons_per_atom": 7.8, "centre_eV": -2.38, "lower_mark_eV": -4.1, "upper_mark_eV": -1.0}, "Rh 4d": {"electrons_per_atom": 8.4, "centre_eV": -3.27, "lower_mark_eV": -5.3, "upper_mark_eV": -1.5}, "Zn 3d": {"electrons_per_atom": 9.9, "centre_eV": -7.25, "lower_mark_eV": -7.4, "upper_mark_eV": -6.6}}, "states_at_the_fermi_level_per_eV_per_atom": 0.41, "mean_states_per_eV_per_atom_in_ranges_from_the_fermi_level": {"−1.5 to 0 eV": 0.73, "−0.3 to 0 eV": 0.32, "0 to 0.3 eV": 0.45, "0 to 1.5 eV": 0.66}, "shares_at_the_fermi_level_percent": {"Nb 4d": 37, "Rh 4d": 22, "Co 3d": 18, "Zn 3d": 1, "the rest": 23}, "states_at_the_fermi_level_per_eV_per_atom_of_its_element": {"Nb 4d": 0.6, "Co 3d": 0.29, "Rh 4d": 0.37, "Zn 3d": 0.008}}, "ground_state": {"method": "r²SCAN", "program": "our DFT code", "energy_above_hull_meV_per_atom": 25, "magnetic_order": "antiferromagnetic"}, "notes_on_the_results": {"notes": ["Within 1.5 eV of the Fermi level the density of states, per eV and atom and averaged over about 0.1 eV, is highest (1.33) at −1.45 eV. Within 1.5 eV of the Fermi level it is lowest (0.19) at +0.65 eV.", "The remaining notes are on the crystal's structure and ground state.", "The crystal's relaxation moved far from the starting structure.", "The crystal's relaxation began in space group I-4m2 with 4 atoms in the primitive cell, and ended within 0.03 Å of the higher symmetry of space group F-43m."]}, "run_times": {"this_property": ["Our DFT code, r²SCAN single point with density of states (8 atoms, 384 k-points, 2,475-point k-mesh for the density of states, spin-polarised): 85 s on 16 vCPUs (AMD EPYC)."]}}